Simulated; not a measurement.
{"formula": "Rb3Cu2VCl9", "space_group": "P-3m1", "property": "relaxed structure and formation energy", "method": {"name": "r²SCAN+U+rVV10 (U = 1 eV on V)", "program": "dft", "known_error": "On oxides and halides with a U in our tests, it missed measured formation enthalpies by 0.03 eV per atom and volumes by 2% on average. Its competing phases and elements may have used any of our builds. Put on one zero, their energies agreed within 0.13 meV per atom in nine of ten, but about one magnetic run in fifty ended in another state."}, "notes": ["A learned potential took the relaxation's first steps, and DFT finished it. No distortion of lower symmetry was looked for, except any that an order of spins or orbitals brings, so the crystal may be unstable against one.", "The hull is built from a list of measured and predicted phases of these elements, in the same method. Most of those were relaxed by a learned potential and then loosely by DFT, which in a few left the potential's cell as it was.", "The energies of the metals with a U, and of O₂, F₂ and Cl₂, each have a shift that is fitted to measured formation enthalpies.", "The states at the Fermi level are averaged over about 0.1 eV.", "A label such as Rb1 counts that element's sites, in the structure's order.", "The formation energy is relative to bcc Rb, fcc Cu, V's fitted energy and Cl₂'s fitted energy.", "Our list of phases has no other structure of this formula, so none was compared.", "r²SCAN binds monovalent Cu in halides too weakly against divalent Cu and the metal, by 0.3 to 0.5 eV for each Cu atom in our tests against measurement. So it makes the real CuCl, CuBr and CuI unstable, and halides with less Cu too stable.", "r²SCAN+U+rVV10 can choose the wrong magnetic order, or give one to a crystal that really has none."], "caution": "Some of these results are doubtful; see the notes after them.", "values": {"formation_energy_eV_per_atom": -1.567, "energy_above_hull_meV_per_atom": 6, "band_gap_eV": 0.0, "states_at_fermi_level_per_eV_per_atom": 0.16, "unenhanced_sommerfeld_coefficient_mJ_per_K2_per_mol_of_atoms": 0.39, "density_g_per_cm3": 3.57, "volume_Å3_per_atom": 23.34, "magnetic_order": "ferromagnetic", "kind_of_order_is_decided_in_this_method": true, "net_moment_μB_per_formula_unit": 3.0, "dimensions_of_bonding": 3, "is_polar": false, "nearest_neighbours_Å": {"Cu–Cl": 2.36, "V–Cl": 2.4, "Rb–Cl": 3.43}, "neighbours": {"Rb1": "12 Cl (6 at 3.45 and 6 at 3.48 Å) [RbCl₁₂ cuboctahedron]", "Rb2": "12 Cl (3 at 3.43, 6 at 3.45 and 3 at 3.47 Å) [RbCl₁₂ cuboctahedron]", "Cu": "6 Cl (3 at 2.36 and 3 at 2.58 Å) [CuCl₆ octahedron, angles 85 to 94°]", "V": "6 Cl at 2.40 Å [VCl₆ octahedron]", "Cl1": "2 Cu at 2.36 Å (180° apart) and 4 Rb (2 at 3.43 and 2 at 3.45 Å)", "Cl2": "1 V at 2.40 Å, 1 Cu at 2.58 Å (V–Cl–Cu 176°) and 4 Rb (2 at 3.45, 1 at 3.47 and 1 at 3.48 Å)"}, "lowest_mixture_of_other_formulas": [{"formula": "RbCuCl3", "space_group": "I4/mcm", "share_of_atoms": 0.5, "formation_energy_eV_per_atom": -1.384, "structure_is_from": "the Materials Project"}, {"formula": "Rb3V2Cl9", "space_group": "P6_3/mmc", "share_of_atoms": 0.467, "formation_energy_eV_per_atom": -1.888, "structure_is_by_analogy": true}, {"formula": "Cu", "share_of_atoms": 0.033}], "energy_above_that_mixture_meV_per_atom": 6}, "structure": {"cell": {"a": 6.905, "c": 8.481}, "sites": [["Rb", "1a", 0, 0, 0], ["Rb", "2d", "1/3", "2/3", 0.3285], ["Cu", "2d", "1/3", "2/3", 0.8517], ["V", "1b", 0, 0, 0.5], ["Cl", "3e", 0.5, 0, 0], ["Cl", "6i", 0.1645, 0.8355, 0.662]], "relaxed_in": "r²SCAN+U+rVV10 (U = 1 eV on V)", "before_relaxation": {"source": "a calculated one from the Alexandria database", "space_group": "P-3m1", "cell": {"a": 7.093, "c": 8.69}, "sites": [["Rb", "1a", 0, 0, 0], ["Rb", "2d", "1/3", "2/3", 0.3327], ["Cu", "2d", "1/3", "2/3", 0.8699], ["V", "1b", 0, 0, 0.5], ["Cl", "3e", 0.5, 0, 0], ["Cl", "6i", 0.1596, 0.8404, 0.6574]]}}, "notes_on_the_results": {"notes": ["Through its 6 Cl, Cu shares corners with 3 Cu (Cu–Cl–Cu 180°) and 3 V. Through its 6 Cl, V shares corners with 6 Cu. That count leaves out Rb.", "Occupations of the d shells' natural orbitals, out of 1 for each spin, with U = 1 eV on V: V, majority 0.99 × 2, 0.29 × 2, 0.14 and minority 0.22 × 2, 0.09, 0.07 × 2.", "The electrons with a U may settle in several states, and this is the lowest that a search found in this cell.", "It has no gap, as the valence and conduction bands overlap, by at least 0.21 eV.", "The crystal comes out as a metal with its U, which suits insulators: a U favours moments, and an order of charges or orbitals that would open a gap can be missed."]}, "run_times": {"relaxation_and_ground_state": ["The learned potential PET-OMat, first guess at the structure, which DFT may not use (15 atoms): 10 s on 4 vCPUs (AMD EPYC).", "r²SCAN+U+rVV10 single point, 8 runs (15 atoms): from 12 s (36 k-points, spin-polarised, light settings) to 27 s (72 k-points, spin-polarised, light settings) on 4 vCPUs (Intel Xeon), summing to 2.4 min.", "r²SCAN+U+rVV10 single point, 14 runs (spin-polarised): from 9 s (15 atoms, 36 k-points, light settings) to 70 s (30 atoms, 144 k-points) on 16 vCPUs, summing to 5.7 min.", "r²SCAN+U+rVV10 search for the lowest filling of the orbitals, 2 runs (15 atoms, 9 k-points, spin-polarised, light settings): 23 s to 3.8 min each on 4 vCPUs (Intel Xeon).", "r²SCAN+U+rVV10 relaxation (15 atoms, 135 k-points, spin-polarised, 6 steps): 27 s on 16 vCPUs (Intel Xeon).", "r²SCAN+U+rVV10 single point (15 atoms, 72 k-points, spin-polarised, light settings): 45 s on 4 vCPUs (Intel Xeon).", "r²SCAN+U+rVV10 single point with band energies, 5 runs (15 atoms, 288 k-points, spin-polarised): from 12 s (bands at 16 k-points) to 37 s (bands at 104 k-points) on 16 vCPUs, summing to 1.8 min.", "Together these used 2.6 vCPU-hours."]}}